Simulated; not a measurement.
{"formula": "C30H28O4S4", "space_group": "P-1", "property": "orbital make-up of the electronic states", "method": {"name": "r²SCAN+rVV10, with Löwdin's projections of the states", "program": "our DFT code", "known_error": "In our tests on 61 crystals, our DFT code and VASP agreed within 0.05 eV on a centre and 1 point on a share nine times in ten, but another choice of orbitals often changes a share by 10 to 60% of itself, and typically moves a centre by 0.1 eV, or by 0.3 for an early metal's d and 0.7 for a metal's p."}, "notes": ["Our DFT code projects the states on free atoms' orbitals, made orthogonal by Löwdin's method, and our own script averages over energy, so counts and shares are approximate.", "A shell's centre is the mean energy of the middle 80% of its filled states, over all its element's atoms, and its marks are the means around their 10% and 90% points. Its count includes its share of the bonds, so a formally empty shell has one too.", "What a shell has below the lowest energy that is counted, as in the 2s bands of N, O and F, is left out, so its count can be short.", "Energies are from the valence-band top, and states are counted down to −12 eV. A shell may have gaps between its marks, so its centre is a mean and needn't be a level. Weight in a distant band can pull a mark far out, and the centre too.", "The shares of the highest filled and the lowest empty state are means over any states that are degenerate with them. Those within 0.3 eV can differ, since a flatter band nearby can outweigh that state.", "The rest of the states lies in shells that aren't named, such as most elements' outer s, or in no orbital, as between the atoms.", "The remaining notes are on the crystal's structure and ground state.", "In a crystal of molecules, the gap in r²SCAN+rVV10 was typically 35 to 45% narrower than by G₀W₀ in our tests."], "structure": {"cell": {"a": 8.454, "b": 9.064, "c": 9.95, "alpha": 104.05, "beta": 106.06, "gamma": 108.66}, "sites": [["C", "2i", 0.0395, 0.2818, 0.004], ["C", "2i", 0.0459, 0.8271, 0.8142], ["C", "2i", 0.0715, 0.8418, 0.9624], ["C", "2i", 0.0943, 0.3166, 0.3035], ["C", "2i", 0.179, 0.4231, 0.12], ["C", "2i", 0.2064, 0.4408, 0.2687], ["C", "2i", 0.2114, 0.0311, 0.5337], ["C", "2i", 0.2198, 0.9353, 0.6238], ["C", "2i", 0.249, 0.9942, 0.4053], ["C", "2i", 0.267, 0.8004, 0.5847], ["C", "2i", 0.2975, 0.8626, 0.3667], ["C", "2i", 0.3069, 0.7662, 0.4562], ["C", "2i", 0.3107, 0.4666, 0.8073], ["C", "2i", 0.3848, 0.654, 0.8926], ["C", "2i", 0.4264, 0.7574, 0.7983], ["H", "2i", 0.017, 0.2672, 0.8881], ["H", "2i", 0.1807, 0.9532, 0.0522], ["H", "2i", 0.1728, 0.1336, 0.5632], ["H", "2i", 0.2138, 0.4425, 0.5112], ["H", "2i", 0.1733, 0.4185, 0.7243], ["H", "2i", 0.2412, 0.0703, 0.3368], ["H", "2i", 0.2683, 0.5208, 0.097], ["H", "2i", 0.2886, 0.6826, 0.9366], ["H", "2i", 0.3061, 0.3979, 0.8832], ["H", "2i", 0.3326, 0.8351, 0.2694], ["H", "2i", 0.3955, 0.4371, 0.749], ["H", "2i", 0.4683, 0.8902, 0.8602], ["H", "2i", 0.4664, 0.258, 0.2382], ["H", "2i", 0.4891, 0.3036, 0.0111], ["O", "2i", 0.1191, 0.331, 0.4458], ["O", "2i", 0.2645, 0.6988, 0.6659], ["S", "2i", 0.1812, 0.003, 0.7887], ["S", "2i", 0.3934, 0.6129, 0.4189]], "relaxed_in": "r²SCAN+rVV10", "starting_structure": "a measured one from the Crystallography Open Database"}, "values": {"filled_shells": {"C 2p": {"electrons_per_atom": 2.8, "centre_eV": -5.12, "lower_mark_eV": -9.4, "upper_mark_eV": -1.4}, "H 1s": {"electrons_per_atom": 0.7, "centre_eV": -5.64, "lower_mark_eV": -9.8, "upper_mark_eV": -3.0}, "O 2p": {"electrons_per_atom": 4.4, "centre_eV": -5.02, "lower_mark_eV": -9.5, "upper_mark_eV": -1.4}, "S 3p": {"electrons_per_atom": 3.9, "centre_eV": -3.03, "lower_mark_eV": -7.2, "upper_mark_eV": -0.4}}, "shares_within_0.3_eV_of_the_valence_band_top_percent": {"C 2p": 49, "S 3p": 42, "O 2p": 7, "the rest": 2}, "shares_within_0.3_eV_of_the_conduction_band_bottom_percent": {"C 2p": 84, "S 3p": 3, "H 1s": 1, "O 2p": 1, "the rest": 11}, "shares_of_the_highest_filled_state_percent": {"C 2p": 48, "S 3p": 42, "O 2p": 7, "the rest": 2}, "shares_of_the_lowest_empty_state_percent": {"C 2p": 87, "S 3p": 1, "H 1s": 1, "O 2p": 1, "the rest": 10}}, "ground_state": {"method": "r²SCAN+rVV10", "program": "our DFT code", "energy_above_hull_meV_per_atom": 189, "magnetic_order": "none"}, "run_times": {"this_property": ["Our DFT code, r²SCAN+rVV10 single point with density of states (66 atoms, 48 k-points, 392-point k-mesh for the density of states): 3.6 min on 16 vCPUs (AMD EPYC)."]}}